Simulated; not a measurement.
{"formula": "Sc2PtP", "space_group": "Amm2", "property": "plasma frequency and Fermi velocity", "method": {"name": "r²SCAN", "program": "The DFT code and BoltzTraP2 26.3.1", "known_error": "In our tests on 28 metals, its plasma frequencies missed the measured ones by 13% in the median and were mostly too high, most of all in the magnets Fe and FeSn, at 1.7 and 2.6 times the measured."}, "notes": ["BoltzTraP2 interpolated the bands from 469 irreducible k-points. The sums over the Fermi surface are at 300 K, without spin–orbit coupling. The plasma frequency is Drude's, unscreened. All electrons are taken to have one mean free path λ, which isn't calculated. Correlations that make electrons heavier are left out."], "structure": {"cell": {"a": 3.929, "b": 3.694, "c": 9.977}, "sites": [["Sc", "2a", 0, 0, 0], ["Sc", "2b", 0.5, 0, 0.2835], ["Pt", "2a", 0, 0, 0.7285], ["P", "2b", 0.5, 0, 0.556]], "relaxed_in": "r²SCAN", "starting_structure": "a calculated one from the Alexandria database"}, "values": {"plasma_frequency_eV": 3.45, "rms_fermi_velocity_1e5_m_per_s": 4.84, "resistivity_times_mean_free_path_1e-16_ohm_m2": 21.1, "lowest_plasma_frequency_eV": 2.55, "highest_plasma_frequency_eV": 4.68, "resistivity_times_mean_free_path_along_best_axis_1e-16_ohm_m2": 13.0, "resistivity_times_mean_free_path_along_worst_axis_1e-16_ohm_m2": 31.1}, "ground_state": {"method": "r²SCAN", "program": "dft", "energy_above_hull_meV_per_atom": 85, "magnetic_order": "none"}, "notes_on_the_results": {"notes": ["The plasma frequency is 4.68 eV along b, 2.70 along a and 2.55 along c, with a root mean square of 3.45. On their own k-mesh, these sums have 0.35 states per eV and atom at the Fermi level.", "The resistivity times λ is 13.0 × 10⁻¹⁶ Ω m² along b, 30.3 along a and 31.1 along c, with a harmonic mean of 21.1."]}, "run_times": {"this_property": ["r²SCAN single point with band energies, 3 runs (4 atoms, 576 k-points): from 16 s (bands at 192 k-points) to 27 s (bands at 320 k-points) on 4 vCPUs (AMD EPYC), summing to 67 s.", "BoltzTraP2, band interpolation and Boltzmann transport, 2 runs (4 atoms): 3 s (2 bands, 192 irreducible k-points) and 4 s (3 bands, 469 irreducible k-points) on 4 vCPUs (AMD EPYC).", "Together these used 4.9 vCPU-minutes."]}}